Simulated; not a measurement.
{"formula": "SbP5O14", "space_group": "Pnma", "property": "point defect", "of": {"defect": "N on O's site", "site": ["O", "8d", 0.1248, 0.5026, 0.6755]}, "method": {"name": "HSE06 supercell at one k-point, with the atoms held where r²SCAN left them after a search in PBEsol, and corrected for its size", "program": "VASP 6.6.1, with our DFT code for the band gap and the permittivities, and pydefect 0.10.1 for the correction"}, "notes": ["Only the nearest neighbours are listed, so longer bonds may be left out.", "The remaining notes are on the crystal's structure and ground state.", "The gap in r²SCAN is typically 20 to 30% too narrow, by our tests.", "With spin–orbit coupling a gap in r²SCAN is usually too narrow, so it needn't be nearer the real one than the gap without."], "caution": "Some of these results are doubtful; see the notes after them.", "values": {"host_band_gap_eV": 6.32, "stable_charges": [0, -1], "transition_levels": [{"charges": "0/-1", "above_valence_band_eV": 1.01, "below_conduction_band_eV": 5.31}]}, "structure": {"cell": {"a": 8.739, "b": 12.884, "c": 9.117}, "sites": [["Sb", "4c", 0.0207, 0.25, 0.083], ["P", "4c", 0.435, 0.25, 0.0056], ["P", "8d", 0.0029, 0.582, 0.2999], ["P", "8d", 0.248, 0.5652, 0.7721], ["O", "4c", 0.2768, 0.25, 0.9492], ["O", "4c", 0.4707, 0.25, 0.165], ["O", "8d", 0.0059, 0.6305, 0.156], ["O", "8d", 0.0296, 0.1536, 0.5641], ["O", "8d", 0.1248, 0.5026, 0.6755], ["O", "8d", 0.1511, 0.1161, 0.1617], ["O", "8d", 0.1559, 0.526, 0.3491], ["O", "8d", 0.1737, 0.6259, 0.8893]], "relaxed_in": "r²SCAN", "starting_structure": "a guess, made by putting other elements into another crystal's structure, and relaxing or resizing it with learned potentials"}, "ground_state": {"method": "r²SCAN", "program": "our DFT code", "energy_above_hull_meV_per_atom": 0, "magnetic_order": "none"}, "notes_on_the_results": {"notes": ["Charges from +1 to −1 were calculated, in a supercell of 80 atoms whose images lie 8.7 Å apart. There, at one mean-value k-point, away from Γ, VASP relaxed twelve defect structures with PBEsol, and then, with r²SCAN, the best at each charge that the defect held. A relaxation stops, often at its first step in the second functional, once it is predicted to gain under 4 meV more in the first or 8 meV in the second, and that gain is counted. One that runs out of steps may have up to 50 meV left. The size correction (after Kumagai and Oba) uses a static permittivity of 11 to 21 by axis. Of three sites it is on the one that is lowest at a charge of −1, by 1.10 and 1.19 eV in PBEsol. Its other charges were started only there, and on another site its levels may differ. Of the eight sites that O has, only three were calculated.", "VASP then ran HSE06 on two of the defect's structures and on the perfect cell, with the atoms held. Those are the states that were stable in r²SCAN or might become so, and the hybrid hasn't tested any other charge. The valence-band top is the perfect cell's highest level, moved by r²SCAN's step from its k-point to the true top, and the gap of 6.3 eV is HSE06's by our DFT code. These values leave out spin–orbit coupling, which narrows the ground state's gap by 0.14 eV.", "As the Fermi level rises through the gap, the defect's charge goes from 0 to −1. (0/−1) lies 1.01 eV above the valence-band top and 5.31 eV below the conduction-band bottom. No positive state was found to be stable in the gap.", "Counting from the valence-band top, the study from r²SCAN's energies, in the same gap, has (0/−1) at 1.17 eV.", "At a charge of −1, it has 2 P at 1.55 Å, where O had 2 P at 1.58 to 1.61 Å. At a charge of 0, with one unpaired electron and 60% of the atoms' spin on one N, it has 2 P at 1.61 Å, where O had 2 P at 1.58 to 1.61 Å.", "At a charge of 0, HSE06 leaves a force of 0.9 eV/Å, net of any in the perfect cell, on an atom, so that state might gain up to some tenths of an eV by relaxing.", "HSE06 often makes so wide a gap too narrow, by a few tenths of an eV or, in the widest, by over 2 eV, so levels may lie further from one edge or both than is given, and one just inside the true gap may be missed.", "The remaining notes are on the crystal's structure and ground state.", "The ground state's band edges weren't searched for again with spin–orbit coupling, so its gap with that may be too wide."], "on_the_method": {"known_error": "Only two deep acceptors' levels were checked, which were 0.06 and 0.13 eV deeper than measured."}}, "run_times": {"this_property": ["Our DFT code, r²SCAN single point (80 atoms, 12 k-points): 10 s on 16 vCPUs (AMD EPYC).", "Our DFT code, HSE06 single point with band energies (80 atoms, 4 k-points, bands at 2 k-points): 5.6 min on 32 vCPUs (Intel Xeon).", "Our DFT code, r²SCAN single point with band energies (80 atoms, 24 k-points, bands at 4 k-points): 55 s on 16 vCPUs (Intel Xeon).", "Our DFT code, r²SCAN DFPT Γ-point phonons, permittivity and Born charges with their ground state (80 atoms, 12 k-points, further k-points of its own for the field's response): 4.3 min on 16 vCPUs (AMD EPYC).", "pydefect, finite-size charge corrections, 12 runs: 2 to 3 s each on 4 vCPUs, summing to 34 s.", "Its runs, timed or not, include those on the perfect crystal, and the semilocal search for the defect's structures."]}}